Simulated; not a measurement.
{"formula": "Sr2CePaN4", "space_group": "P2/m", "property": "band gap", "method": {"name": "HSE06, without phonons or spin–orbit coupling", "program": "dft", "known_error": "We have no test on such magnets, and in our tests on 44 magnetic insulators of 3d metals HSE06 missed the measured gap by 0.7 eV on average."}, "notes": ["The least direct gap is taken within one spin.", "HSE06 with spin–orbit coupling isn't set up here for magnets.", "Spin–orbit coupling, which is left out, splits a partly filled f shell, and may change this gap markedly.", "Coordinates of k are in the reciprocal axes of the conventional cell.", "The remaining notes are on the crystal's structure and ground state.", "Few compounds of Pa have been made, so a missing competing phase is likelier than usual.", "r²SCAN leaves the 4f electron of trivalent Ce at the Fermi level, which can make an insulator a metal. A partly filled 4f shell has several states in r²SCAN, and a calculation can end in one that is up to 0.1 eV per atom above the lowest.", "DFT can miss strong correlation in the 5f bands of protactinium, so the real states at the Fermi level may be quite different.", "r²SCAN can give a metal moments that are too large, or that the real one lacks, and can choose the wrong order."], "caution": "The crystal's structure or ground state is in some doubt; see the notes after the results.", "values": {"band_gap_eV": 0.3, "gap_type": "indirect, but nearly direct", "valence_top_at": "zone-boundary point k = (0.5, 0.5, −0.5)", "conduction_bottom_at": "Γ", "least_direct_gap_eV": 0.31, "least_direct_gap_at": "zone-boundary point k = (0.5, 0.5, −0.5)", "band_gap_with_spin_orbit_eV": null, "sizes_of_the_largest_moments_within_atomic_spheres_μB": {"Ce": 0.89}}, "structure": {"cell": {"a": 6.297, "b": 3.646, "c": 6.345, "beta": 109.15}, "sites": [["Sr", "1a", 0, 0, 0], ["Sr", "1e", 0.5, 0.5, 0], ["Ce", "1f", 0, 0.5, 0.5], ["Pa", "1g", 0.5, 0, 0.5], ["N", "2m", 0.259, 0, 0.7031], ["N", "2n", 0.2796, 0.5, 0.2959]], "relaxed_in": "r²SCAN", "starting_structure": "a calculated one from the Alexandria database"}, "ground_state": {"method": "r²SCAN", "program": "dft", "energy_above_hull_meV_per_atom": 20, "band_gap_eV": 0.0, "band_gap_with_spin_orbit_eV": 0.0, "magnetic_order": "ferromagnetic", "kind_of_order_is_decided_in_this_method": false}, "notes_on_the_results": {"notes": ["Both edges belong to the majority spin.", "The remaining notes are on the crystal's structure and ground state.", "The magnetic order is undecided, since the lowest states are too close to rank with confidence."]}, "run_times": {"this_property": ["HSE06 single point with band energies, 3 runs (8 atoms, 120 k-points, spin-polarised): from 5.2 min to 6.3 min (both of those: bands at 8 k-points) on 16 vCPUs (Intel Xeon), summing to 17 min.", "PBEsol+U single point, 2 runs (8 atoms, 16 k-points, spin-polarised): 14 to 24 s each on 4 vCPUs (Intel Xeon).", "PBEsol+U search for the lowest filling of the orbitals (8 atoms, 16 k-points, spin-polarised, light settings): 12 s on 4 vCPUs (Intel Xeon).", "Together these used 4.5 vCPU-hours."]}}